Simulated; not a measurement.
{"formula": "Y7Rh2Te2", "space_group": "Imm2", "property": "plasma frequency and Fermi velocity", "method": {"name": "r²SCAN", "program": "The DFT code and BoltzTraP2 26.3.1", "known_error": "In our tests on 28 metals, its plasma frequencies missed the measured ones by 13% in the median and were mostly too high, most of all in the magnets Fe and FeSn, at 1.7 and 2.6 times the measured."}, "notes": ["BoltzTraP2 interpolated the bands from 336 irreducible k-points. The sums over the Fermi surface are at 300 K, without spin–orbit coupling. The plasma frequency is Drude's, unscreened. All electrons are taken to have one mean free path λ, which isn't calculated. Correlations that make electrons heavier are left out."], "structure": {"cell": {"a": 3.945, "b": 15.775, "c": 9.565}, "sites": [["Y", "2a", 0, 0, 0], ["Y", "4d", 0, 0.1301, 0.4132], ["Y", "4d", 0, 0.3156, 0.6216], ["Y", "4d", 0, 0.3544, 0.2656], ["Rh", "4d", 0, 0.2395, 0.927], ["Te", "2a", 0, 0, 0.6612], ["Te", "2b", 0, 0.5, 0.7602]], "relaxed_in": "r²SCAN", "starting_structure": "a calculated one, made by putting other elements into a structure from the Materials Project or the Crystallography Open Database and relaxing it with the learned potential PET-OMat"}, "values": {"plasma_frequency_eV": 1.28, "rms_fermi_velocity_1e5_m_per_s": 1.66, "resistivity_times_mean_free_path_1e-16_ohm_m2": 54.8, "lowest_plasma_frequency_eV": 0.82, "highest_plasma_frequency_eV": 1.84, "resistivity_times_mean_free_path_along_best_axis_1e-16_ohm_m2": 29.7, "resistivity_times_mean_free_path_along_worst_axis_1e-16_ohm_m2": 111}, "ground_state": {"method": "r²SCAN", "program": "dft", "energy_above_hull_meV_per_atom": 0, "magnetic_order": "none"}, "notes_on_the_results": {"notes": ["The plasma frequency is 1.84 eV along a, 0.95 along c and 0.82 along b, with a root mean square of 1.28. On their own k-mesh, these sums have 0.62 states per eV and atom at the Fermi level.", "The resistivity times λ is 29.7 × 10⁻¹⁶ Ω m² along a, 82.9 along c and 111 along b, with a harmonic mean of 54.8."]}, "run_times": {"this_property": ["r²SCAN single point with band energies, 5 runs (11 atoms, 160 k-points): from 15 s (bands at 60 k-points) to 35 s (bands at 320 k-points) on 16 vCPUs (AMD EPYC), summing to 2.4 min.", "BoltzTraP2, band interpolation and Boltzmann transport, 3 runs (11 atoms): from 4 s (9 bands, 144 irreducible k-points) to 6 s (8 bands, 60 irreducible k-points) on 4 vCPUs (AMD EPYC), summing to 14 s.", "Together these used 39 vCPU-minutes."]}}